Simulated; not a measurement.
{"formula": "Au2AsP2", "space_group": "C2/m", "property": "optical response and colour of a metal", "method": {"name": "r²SCAN", "program": "dft", "known_error": "In our tests on 21 metals, its reflectance near 633 nm missed the measured one by 4 percentage points in the median, but by 19 to 28 in copper, TiN and AuAl₂, and in an earlier test by 38 in VN."}, "notes": ["The spectrum is that of independent particles, without local fields or spin–orbit coupling. The free electrons' damping isn't calculated, but taken as 0.1 eV. The transitions between bands are smeared by 0.1 eV, and their lifetimes, which would smooth peaks and dips, are left out.", "A reflectance is a flat surface's at normal incidence, and the colour is that of its mirror reflection in daylight. They and ε are means over polarisations. The film is free-standing and has that mean ε, and the sunlight is AM1.5G. The sphere is far smaller than the wavelength, and a value for a range is a mean over photon energy.", "r²SCAN puts the filled d bands of Au too high, so any transitions from them begin too low, in a true metal by some tenths of an eV."], "caution": "The crystal's structure or ground state is in some doubt; see the notes after the results.", "values": {"unscreened_plasma_energy_of_free_electrons_eV": null, "polarisation_of_plasmon_and_onset": "none, as they are those of the mean ε", "lowest_plasmon_eV": null, "interband_onset_eV": 0.32, "reflectance_percent": {"450 nm": 46, "550 nm": 47, "633 nm": 46, "650 nm": 47}, "permittivity_at_633_nm": {"ε1": 15, "ε2": 15}, "interband_ε2": {"0.5 eV": 2.7, "0.75 eV": 3.0, "1 eV": 5.4, "1.25 eV": 9.9, "1.5 eV": 11, "2 eV": 15, "3 eV": 16, "5 eV": 12}, "colour_CIELAB": {"L*": 74, "a*": -1, "b*": 1, "C*": 2}, "sunlight_absorbed_by_an_opaque_piece_percent": 54, "daylight_through_a_10_nm_film_percent": 24, "width_of_hyperbolic_range_eV": 0.0, "absorption_of_a_small_sphere_in_water_um2_per_um3": {"400 to 700 nm": 9.3, "700 to 1350 nm": 1.9}, "mean_interband_ε2_from_800_to_2500_nm": 6.6}, "structure": {"cell": {"a": 5.94, "b": 14.712, "c": 4.866, "beta": 109.23}, "sites": [["Au", "4e", 0.25, 0.25, 0], ["Au", "4h", 0, 0.1194, 0.5], ["As", "4i", 0.2952, 0, 0.0209], ["P", "8j", 0.175, 0.3729, 0.6723]], "relaxed_in": "r²SCAN", "starting_structure": "a calculated one, made by putting other elements into a structure from the Materials Project or the Crystallography Open Database and relaxing it with the learned potential PET-OMat"}, "ground_state": {"method": "r²SCAN", "program": "dft", "energy_above_hull_meV_per_atom": 0, "magnetic_order": "none"}, "notes_on_the_results": {"notes": ["In this method it is a semimetal, whose few free carriers depend on how the Fermi level is smeared. Their plasma energy comes out about 0.6 eV (0.9 nearly perpendicular to the bc plane, 0.4 at 7° from c and 0.3 along b), which is too rough to count as a value, and the plasmon gets none either.", "Up to 8 eV, the mean ε₂ of the transitions between bands has a local peak of 18 at 2.4 eV. It first reaches 1 at 0.32 eV.", "At 633 nm, depending on the polarisation, the reflectance runs from 42 to 51%, a contrast of 9 points.", "The absorption of a small sphere of it in water has no strong, clear peak between 0.5 and 5 eV, but rises to 45 μm² per μm³ by 5 eV. The sphere's plasmon needs ε₁ near −3.5 and a small ε₂.", "From 4.40 eV to 4.82 eV, ε₁ is negative for one polarisation and positive for another. But to count as hyperbolic it has to be larger in size than ε₂ in both, and no such range is 0.05 eV wide. Within that stretch it comes nearest at 4.69 eV, where ε is −2.2 + 14i along b and 2.8 + 17i along a.", "The remaining notes are on the crystal's structure and ground state.", "The ground state's bands, in r²SCAN, touch or overlap only slightly, and that functional can close a real gap."]}, "run_times": {"this_property": ["r²SCAN single point with independent-particle optics (10 atoms, 168 k-points, 58 empty bands): 28 min on 4 vCPUs (AMD EPYC)."]}}